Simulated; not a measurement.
{"formula": "Tl2Ag2TeS4", "space_group": "C2/m", "property": "orbital make-up of the electronic states", "method": {"name": "r²SCAN, with Löwdin's projections of the states", "program": "our DFT code", "known_error": "In our tests on 61 crystals, our DFT code and VASP agreed within 0.05 eV on a centre and 1 point on a share nine times in ten, but another choice of orbitals often changes a share by 10 to 60% of itself, and typically moves a centre by 0.1 eV, or by 0.3 for an early metal's d and 0.7 for a metal's p."}, "notes": ["Our DFT code projects the states on free atoms' orbitals, made orthogonal by Löwdin's method, and our own script averages over energy, so counts and shares are approximate.", "A shell's centre is the mean energy of the middle 80% of its filled states, over all its element's atoms, and its marks are the means around their 10% and 90% points. Its count includes its share of the bonds, so a formally empty shell has one too.", "Energies are from the valence-band top, and states are counted down to −12 eV, or −17 for Tl 6s, Tl 6p, Te 5s, Te 5p and S 3p. A shell may have gaps between its marks, so its centre is a mean and needn't be a level. Weight in a distant band can pull a mark far out, and the centre too.", "The shares of the highest filled and the lowest empty state are means over any states that are degenerate with them. Those within 0.3 eV can differ, since a flatter band nearby can outweigh that state.", "The rest of the states lies in shells that aren't named, such as most elements' outer s, or in no orbital, as between the atoms. Most metals' empty p shells aren't projected on, so their neighbours' counts and shares take in part of that weight.", "These states are calculated without spin–orbit coupling, which would split Te 5p and Tl 6p.", "The remaining notes are on the crystal's structure and ground state.", "r²SCAN puts Cu's and Ag's filled d levels too high, so such a compound's gap is typically 0.6 to 1.1 eV too narrow, and can close."], "values": {"filled_shells": {"Tl 6s": {"electrons_per_atom": 1.9, "centre_eV": -4.6, "lower_mark_eV": -6.2, "upper_mark_eV": -1.3}, "Tl 6p": {"electrons_per_atom": 1.0, "centre_eV": null, "lower_mark_eV": null, "upper_mark_eV": -0.8}, "Ag 4d": {"electrons_per_atom": 9.8, "centre_eV": -3.54, "lower_mark_eV": -4.8, "upper_mark_eV": -1.6}, "Te 5s": {"electrons_per_atom": 2.0, "centre_eV": -11.44, "lower_mark_eV": -14.7, "upper_mark_eV": -3.0}, "Te 5p": {"electrons_per_atom": 3.0, "centre_eV": null, "lower_mark_eV": null, "upper_mark_eV": -2.5}, "S 3p": {"electrons_per_atom": 4.7, "centre_eV": -2.56, "lower_mark_eV": -5.5, "upper_mark_eV": -0.5}}, "shares_within_0.3_eV_of_the_valence_band_top_percent": {"S 3p": 71, "Ag 4d": 15, "Tl 6s": 5, "Te 5s": 4, "Tl 6p": 3, "Te 5p": 1, "the rest": 2}, "shares_within_0.3_eV_of_the_conduction_band_bottom_percent": {"Te 5p": 39, "S 3p": 28, "Tl 6p": 16, "Tl 6s": 3, "Ag 4d": 1, "the rest": 13}, "shares_of_the_highest_filled_state_percent": {"S 3p": 75, "Ag 4d": 16, "Tl 6s": 4, "Te 5s": 2, "Tl 6p": 1, "the rest": 2}, "shares_of_the_lowest_empty_state_percent": {"Te 5p": 43, "Tl 6p": 20, "S 3p": 20, "Tl 6s": 2, "the rest": 14}}, "structure": {"cell": {"a": 15.36, "b": 4.037, "c": 7.594, "beta": 113.26}, "sites": [["Tl", "4i", 0.1431, 0, 0.5647], ["Ag", "4i", 0.3175, 0, 0.0356], ["Te", "2a", 0, 0, 0], ["S", "4i", 0.1916, 0, 0.1985], ["S", "4i", 0.495, 0, 0.2365]], "relaxed_in": "r²SCAN", "starting_structure": "a calculated one from the Alexandria database"}, "ground_state": {"method": "r²SCAN", "program": "our DFT code", "energy_above_hull_meV_per_atom": 69, "magnetic_order": "none"}, "notes_on_the_results": {"notes": ["Part of Tl 6p lies far down, among the s bands, which pull its lower mark down to −12.9 eV, and can pull its centre too, which comes out at −4.44 eV, so neither is given as a value.", "Part of Te 5p lies far down, among the s bands, which pull its lower mark down to −11.1 eV, and can pull its centre too, which comes out at −5.13 eV, so neither is given as a value."]}, "run_times": {"this_property": ["Our DFT code, r²SCAN single point with density of states (9 atoms, 320 k-points, 1,568-point k-mesh for the density of states): 18 s on 16 vCPUs (AMD EPYC)."]}}